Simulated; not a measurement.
{"formula": "Y2NiPt3Ga2", "space_group": "P3m1", "property": "orbital make-up of the electronic states", "method": {"name": "r²SCAN, with Löwdin's projections of the states", "program": "our DFT code", "known_error": "In our tests on 61 crystals, our DFT code and VASP agreed within 0.05 eV on a centre and 1 point on a share nine times in ten, but another choice of orbitals often changes a share by 10 to 60% of itself, and typically moves a centre by 0.1 eV, or by 0.3 for an early metal's d and 0.7 for a metal's p."}, "notes": ["Our DFT code projects the states on free atoms' orbitals, made orthogonal by Löwdin's method, and our own script averages over energy, so counts and shares are approximate.", "A shell's centre is the mean energy of the middle 80% of its filled states, over all its element's atoms, and its marks are the means around their 10% and 90% points. Its count includes its share of the bonds, so a formally empty shell has one too.", "Energies are from the Fermi level, and states are counted down to −12 eV, or −17 for Y 4d, Ga 4s and Ga 4p. A shell may have gaps between its marks, so its centre is a mean and needn't be a level. Weight in a distant band can pull a mark far out, and the centre too.", "Densities of states are of both spins, and are converged to about 5%, except beside narrow peaks and in dips. Those at the Fermi level are averaged over about 0.1 eV, so beside a steep edge they take in its tail.", "The rest of the states lies in shells that aren't named, such as most elements' outer s, or in no orbital, as between the atoms. Most metals' empty p shells aren't projected on, so their neighbours' counts and shares take in part of that weight.", "The d shell of Y is wide enough to take in part of the neighbours' states, so its weight in the filled states and at the Fermi level can be too high.", "These states are calculated without spin–orbit coupling, which would split Pt 5d."], "values": {"filled_shells": {"Y 4d": {"electrons_per_atom": 2.0, "centre_eV": -2.82, "lower_mark_eV": -6.3, "upper_mark_eV": -0.4}, "Ni 3d": {"electrons_per_atom": 8.9, "centre_eV": -1.48, "lower_mark_eV": -3.0, "upper_mark_eV": -0.8}, "Pt 5d": {"electrons_per_atom": 9.0, "centre_eV": -3.55, "lower_mark_eV": -5.1, "upper_mark_eV": -1.9}, "Ga 4s": {"electrons_per_atom": 1.2, "centre_eV": -7.11, "lower_mark_eV": -8.9, "upper_mark_eV": -1.8}, "Ga 4p": {"electrons_per_atom": 2.3, "centre_eV": -3.49, "lower_mark_eV": -6.1, "upper_mark_eV": -0.5}}, "states_at_the_fermi_level_per_eV_per_atom": 0.49, "mean_states_per_eV_per_atom_in_ranges_from_the_fermi_level": {"−1.5 to 0 eV": 0.87, "−0.3 to 0 eV": 0.51, "0 to 0.3 eV": 0.52, "0 to 1.5 eV": 0.42}, "shares_at_the_fermi_level_percent": {"Ga 4p": 29, "Y 4d": 28, "Pt 5d": 13, "Ni 3d": 12, "Ga 4s": 2, "the rest": 16}, "states_at_the_fermi_level_per_eV_per_atom_of_its_element": {"Y 4d": 0.55, "Ni 3d": 0.46, "Pt 5d": 0.17, "Ga 4s": 0.042, "Ga 4p": 0.57}}, "structure": {"cell": {"a": 4.295, "c": 9.076}, "sites": [["Y", "1a", 0, 0, 0], ["Y", "1b", "1/3", "2/3", 0.4924], ["Ni", "1a", 0, 0, 0.3173], ["Pt", "1a", 0, 0, 0.6554], ["Pt", "1b", "1/3", "2/3", 0.1763], ["Pt", "1b", "1/3", "2/3", 0.8282], ["Ga", "1c", "2/3", "1/3", 0.2515], ["Ga", "1c", "2/3", "1/3", 0.7448]], "relaxed_in": "r²SCAN", "starting_structure": "a calculated one from the Open Quantum Materials Database"}, "ground_state": {"method": "r²SCAN", "program": "our DFT code", "energy_above_hull_meV_per_atom": 51, "magnetic_order": "none"}, "notes_on_the_results": {"notes": ["Within 1.5 eV of the Fermi level the density of states, per eV and atom and averaged over about 0.1 eV, is highest (2.18) at −1.20 eV. It stays above half of that from −1.48 to −1.07 eV. Within 1.5 eV of the Fermi level it is lowest (0.22) at +0.75 eV."]}, "run_times": {"this_property": ["Our DFT code, r²SCAN single point with density of states (8 atoms, 400 k-points, 2,592-point k-mesh for the density of states): 30 s on 16 vCPUs (AMD EPYC)."]}}